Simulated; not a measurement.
{"formula": "KMgCrSe3", "space_group": "P2_1/m", "property": "magnetic ground state among collinear orders", "method": {"name": "r²SCAN+rVV10", "program": "dft", "known_error": "On insulators without a U in our tests, it told rightly whether a magnet has a net moment or is an antiferromagnet in 124 of 135, missed measured ordered moments by 0.4 μB on average, and gave an order to 9 of 22 that really have none. Its competing phases and elements may have used any of our builds. Put on one zero, their energies agreed within 0.13 meV per atom in nine of ten, but about one magnetic run in fifty ended in another state."}, "notes": ["The moments are spins alone, and a site's is that within a sphere whose radius is about 0.4 of its atom's shortest bond.", "A label such as Se1 counts that element's sites, in the structure's order.", "Without a U, the gap in r²SCAN+rVV10 of a compound with moments on an open d shell can be several times too narrow."], "caution": "Some of these results are doubtful; see the notes after them.", "structure": {"cell": {"a": 8.319, "b": 3.934, "c": 9.768, "beta": 110.43}, "sites": [["K", "2e", 0.2307, 0.25, 0.2472], ["Mg", "2e", 0.0913, 0.25, 0.6211], ["Cr", "2e", 0.669, 0.25, 0.1317], ["Se", "2e", 0.1258, 0.25, 0.8819], ["Se", "2e", 0.5271, 0.25, 0.8626], ["Se", "2e", 0.7657, 0.25, 0.4491]], "relaxed_in": "r²SCAN+rVV10", "starting_structure": "a calculated one from the Open Quantum Materials Database"}, "values": {"magnetic_order": "ferromagnetic", "kind_of_order_is_decided_in_this_method": false, "net_moment_μB_per_formula_unit": 3.0, "magnetisation_T": 0.23, "site_moments_μB": {"Cr": 2.97, "Se1": -0.06, "Se2": -0.15}, "list_of_orders": [{"order": "parallel spins", "energy_meV_per_magnetic_atom": 0}, {"order": "spins opposed in none of the Cr–Cr pairs at 3.65 Å, none at 7.12 Å and all at 7.64 Å", "energy_meV_per_magnetic_atom": 0.3}, {"order": "spins opposed in none of the Cr–Cr pairs at 3.65 Å, all at 7.12 Å and all at 7.64 Å", "energy_meV_per_magnetic_atom": 0.6}, {"order": "spins opposed in none of the Cr–Cr pairs at 3.65 Å, all at 7.12 Å and none at 7.64 Å", "energy_meV_per_magnetic_atom": 0.7}, {"order": "spins opposed in all of the Cr–Cr pairs at 3.65 Å, none at 7.12 Å and none at 7.64 Å", "energy_meV_per_magnetic_atom": 42}]}, "ground_state": {"method": "r²SCAN+rVV10", "program": "dft", "energy_above_hull_meV_per_atom": 78}, "notes_on_the_results": {"notes": ["By their coarse meshes of k-points, the list's energies can be several meV off.", "The magnetic order is undecided, since the lowest states are too close to rank with confidence. One of them has opposed spins and no net moment, and the values are for another.", "This is the lowest state found from 11 collinear starts. The list's distances and energies, per Cr, are from rougher runs with fewer k-points, on the structure relaxed from parallel spins. With the full k-points, and relaxed only where that promised a gain, the best other state lies 0.3 meV per Cr higher. The gap depends on the order: in r²SCAN+rVV10 and on the same k-points, another state, with opposed spins and no net moment, has a gap that is 0.26 eV wider. In the rougher runs, an opposed order at +0.6 meV per Cr has a gap in r²SCAN+rVV10 that is 0.33 eV wider than parallel spins'. The list leaves out further states, from +22 up."]}}